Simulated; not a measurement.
{"formula": "BaAsS3", "space_group": "P2_1/c", "property": "electric field gradients and quadrupole couplings", "method": {"name": "r²SCAN+rVV10", "program": "dft", "known_error": "In our tests on 74 crystals, 83 quadrupole couplings of various elements lay typically 10% from the measured ones, and within 25% four times in five, though small ones can be far off."}, "notes": ["The gradients are for atoms at rest. Vzz is the tensor's principal value of largest size. A coupling is the size of eQVzz/h, for the isotope's tabulated quadrupole moment Q (Stone, IAEA, INDC(NDS)-0833, 2021). A site's number counts its element's sites in the structure's order.", "The remaining notes are on the crystal's structure and ground state.", "The gap in r²SCAN+rVV10 is typically 20 to 30% too narrow, by our tests."], "values": {"sites": {"Ba": {"Vzz_1e21_V_per_m2": -4.72, "asymmetry": 0.18, "isotope": "137Ba", "quadrupole_coupling_size_MHz": 27.0, "highest_NQR_line_MHz": 13.5}, "As": {"Vzz_1e21_V_per_m2": 1.27, "asymmetry": 0.41, "Vzz_axis": "at 72° to its shortest bond (to S)", "isotope": "75As", "quadrupole_coupling_size_MHz": 9.56, "highest_NQR_line_MHz": 4.91}, "S1": {"Vzz_1e21_V_per_m2": 20.7, "asymmetry": 0.04, "isotope": "33S", "quadrupole_coupling_size_MHz": 34.8, "highest_NQR_line_MHz": 17.4}, "S2": {"Vzz_1e21_V_per_m2": 21.3, "asymmetry": 0.13, "isotope": "33S", "quadrupole_coupling_size_MHz": 35.7, "highest_NQR_line_MHz": 17.9}, "S3": {"Vzz_1e21_V_per_m2": 21.1, "asymmetry": 0.1, "isotope": "33S", "quadrupole_coupling_size_MHz": 35.4, "highest_NQR_line_MHz": 17.7}}}, "structure": {"cell": {"a": 6.866, "b": 7.967, "c": 11.944, "beta": 123.69}, "sites": [["Ba", "4e", 0.2004, 0.1068, 0.247], ["As", "4e", 0.1303, 0.6149, 0.0685], ["S", "4e", 0.1118, 0.1971, 0.95], ["S", "4e", 0.2972, 0.6976, 0.9698], ["S", "4e", 0.3517, 0.5114, 0.2665]], "relaxed_in": "r²SCAN+rVV10", "starting_structure": "a calculated one from the Alexandria database"}, "ground_state": {"method": "r²SCAN+rVV10", "program": "dft", "energy_above_hull_meV_per_atom": 5, "magnetic_order": "none"}, "notes_on_the_results": {"notes": ["By Löwdin's projections, As's p orbital along the axis of Vzz holds 0.92 electrons, and the two across it 0.97 each on average. These counts move charge from anions to cations, so they compare only between sites with like neighbours, and to about 0.03 electron. In our tests an imbalance of under 0.2 electron followed the gradient poorly."]}, "run_times": {"this_property": ["r²SCAN+rVV10 single point with electric field gradients (20 atoms, 72 k-points): 19 s on 16 vCPUs (AMD EPYC).", "r²SCAN+rVV10 single point (20 atoms, 72 k-points): 30 s on 16 vCPUs (AMD EPYC).", "Together these used 13 vCPU-minutes."]}}